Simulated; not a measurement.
{"formula": "Tl2PuTa3O12", "space_group": "R-3m", "property": "magnetic ground state among collinear orders", "method": {"name": "r²SCAN+U (U = 1 eV on Pu)", "program": "dft", "known_error": "Our tests don't give its error for the magnetic order of a compound of Np or Pu, and it can choose the wrong order, or give one to a crystal that really has none."}, "notes": ["The moments are spins alone, and a site's is that within a sphere whose radius is about 0.4 of its atom's shortest bond.", "A label such as O2 counts that element's sites, in the structure's order.", "The values with spin–orbit coupling rest on a further run, with no atom moved and the spins started along c. All the others leave it out. A small change in an actinide's spin doesn't show that the coupling matters little.", "The moments on plutonium are the spins alone, without the orbital moment, which opposes the spin and is usually as large or larger. The real moments on plutonium, and their order, may be quite different, or they may vanish.", "With spin–orbit coupling a gap in r²SCAN+U is usually too narrow, so it needn't be nearer the real one than the gap without."], "caution": "Some of these results are doubtful; see the notes after them.", "values": {"magnetic_order": "antiferromagnetic", "kind_of_order_is_decided_in_this_method": true, "net_moment_μB_per_formula_unit": 0.0, "site_moments_μB": {"Pu": [1.25, -1.25], "O2": [0.07, -0.07]}, "with_spin_orbit": {"sizes_of_spin_moments_μB": {"Pu": 1.14}}, "without_it_on_the_same_k_points": {"sizes_of_spin_moments_μB": {"Pu": 1.25}}, "list_of_orders": [{"order": "the ground state's order (spins opposed in none of the Pu–Pu pairs at 7.37 Å and all at 7.54 Å)", "energy_meV_per_magnetic_atom": -2.9}, {"order": "spins opposed in 2/3 of the Pu–Pu pairs at 7.37 Å and 2/3 at 7.54 Å", "energy_meV_per_magnetic_atom": -2.0}, {"order": "spins opposed in 2/3 of the Pu–Pu pairs at 7.37 Å and 1/3 at 7.54 Å", "energy_meV_per_magnetic_atom": -0.9}, {"order": "parallel spins", "energy_meV_per_magnetic_atom": 0}]}, "structure": {"cell": {"a": 7.373, "c": 18.655}, "sites": [["Tl", "6c", 0, 0, 0.4031], ["Pu", "3a", 0, 0, 0], ["Ta", "9d", 0.5, 0, 0.5], ["O", "18h", 0.1266, 0.8734, 0.1857], ["O", "18h", 0.1271, 0.8729, 0.9379]], "relaxed_in": "r²SCAN+U (U = 1 eV on Pu)", "starting_structure": "a calculated one from the Alexandria database"}, "ground_state": {"method": "r²SCAN+U", "program": "dft", "energy_above_hull_meV_per_atom": 142}, "notes_on_the_results": {"notes": ["By their coarse meshes of k-points, the list's energies can be several meV off.", "Spins are parallel out to 7.37 Å, and opposed in all of the Pu–Pu pairs at 7.54 Å and in all at 10.54 Å. The spins form alternating (001) layers, 6.2 Å apart. With its spins parallel, the net moment is 1.00 μB per formula unit, which counts the spin outside the spheres too.", "This is the lowest state found from five collinear starts. The list's distances and energies, per Pu, are from rougher runs with fewer k-points, on the structure relaxed from parallel spins. With the full k-points, and relaxed only where that promised a gain, this state lies 2.9 meV per Pu below parallel spins. Relaxing this order promised next to no gain, so its structure is the one to which the parallel start relaxed. The list leaves out the state without moments, which lies at +961.", "The electrons with a U may settle in several states, and this is the lowest that a search found in this cell.", "The ground state's band edges weren't searched for again with spin–orbit coupling, so its gap with that may be too wide."]}}